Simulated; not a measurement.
{"formula": "CrFe2Ir9", "space_group": "P4/mmm", "property": "altermagnetism and spin splitting", "method": {"name": "r²SCAN", "program": "dft", "known_error": "Its classing of a given order agreed with a second analysis for all 137 antiferromagnets in our tests, so it is as sure as the calculated order and structure."}, "notes": ["In the calculated order, spins are opposed in all of the Fe–Fe pairs at 3.71 Å and in none of the Cr–Cr pairs at 3.81 Å. The real crystal's pattern can be another.", "The values leave out spin–orbit coupling.", "The remaining notes are on the crystal's structure and ground state.", "r²SCAN puts the magnetic metals Cr, Fe and Co too low in energy beside many of their compounds, so one that has been made can seem unstable, most of all where that element is among its competing phases.", "r²SCAN can give a metal moments that are too large, or that the real one lacks, and can choose the wrong order."], "structure": {"cell": {"a": 3.81, "c": 11.398}, "sites": [["Cr", "1a", 0, 0, 0], ["Fe", "2g", 0, 0, 0.3372], ["Ir", "1c", 0.5, 0.5, 0], ["Ir", "2e", 0, 0.5, 0.5], ["Ir", "2h", 0.5, 0.5, 0.3323], ["Ir", "4i", 0, 0.5, 0.1649]], "relaxed_in": "r²SCAN", "starting_structure": "a calculated one from the Alexandria database"}, "values": {"is_altermagnet": false, "largest_spin_moment_within_a_sphere_μB": 3.22}, "ground_state": {"method": "r²SCAN", "program": "dft", "energy_above_hull_meV_per_atom": 24, "magnetic_order": "antiferromagnetic"}, "notes_on_the_results": {"notes": ["It isn't an altermagnet, since a translation takes one spin's atoms to the other's, which makes the two spins' bands the same at every k-point. None of the orders that were searched is one."]}}